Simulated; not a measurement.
{"formula": "Fe2ZnAl3", "space_group": "P4/mmm", "property": "electric field gradients and quadrupole couplings", "method": {"name": "r²SCAN", "program": "dft", "known_error": "In our tests on 74 crystals, none a known magnet or with a U, 83 quadrupole couplings lay typically 10% from the measured ones, but small ones can be far off, and in four salts with nearly degenerate d orbitals Fe's Mössbauer splittings were mostly 1.6 to 3 times too large."}, "notes": ["The gradients are for atoms at rest. Vzz is the tensor's principal value of largest size. A coupling is the size of eQVzz/h, for the isotope's tabulated quadrupole moment Q (Stone, IAEA, INDC(NDS)-0833, 2021). A site's number counts its element's sites in the structure's order.", "The gradients are those of the magnetic state, whose order, uneven filling of the orbitals or slight distortion can give a site a gradient or an asymmetry that the structure's symmetry forbids. Where it makes a site's atoms differ, the largest is given. An NQR line leaves out the hyperfine field of that order, which would split it.", "The remaining notes are on the crystal's structure and ground state.", "r²SCAN puts the magnetic metals Cr, Fe and Co too low in energy beside many of their compounds, so one that has been made can seem unstable, most of all where that element is among its competing phases.", "r²SCAN can give a metal moments that are too large, or that the real one lacks, and can choose the wrong order."], "caution": "Some of these results are doubtful; see the notes after them.", "values": {"sites": {"Fe": {"Vzz_1e21_V_per_m2": 1.81, "asymmetry": 0.0}, "Zn": {"Vzz_1e21_V_per_m2": -3.59, "asymmetry": 0.0, "isotope": "67Zn", "quadrupole_coupling_size_MHz": 10.6, "highest_NQR_line_MHz": 3.17}, "Al1": {"Vzz_1e21_V_per_m2": -0.28, "asymmetry": 0.0, "Vzz_axis": "along c (towards a neighbouring Al)", "isotope": "27Al", "quadrupole_coupling_size_MHz": 0.992, "highest_NQR_line_MHz": 0.297}, "Al2": {"Vzz_1e21_V_per_m2": 0.84, "asymmetry": 0.0, "Vzz_axis": "along c (towards a neighbouring Al)", "isotope": "27Al", "quadrupole_coupling_size_MHz": 2.99, "highest_NQR_line_MHz": 0.897}}}, "structure": {"cell": {"a": 2.963, "c": 8.747}, "sites": [["Fe", "2g", 0, 0, 0.3346], ["Zn", "1a", 0, 0, 0], ["Al", "1d", 0.5, 0.5, 0.5], ["Al", "2h", 0.5, 0.5, 0.1906]], "relaxed_in": "r²SCAN", "starting_structure": "a calculated one from the Alexandria database"}, "ground_state": {"method": "r²SCAN", "program": "dft", "energy_above_hull_meV_per_atom": 81, "magnetic_order": "antiferromagnetic"}, "notes_on_the_results": {"notes": ["By Löwdin's projections, Al1's p orbital along the axis of Vzz holds 0.79 electrons, and the two across it 0.81 each on average; Al2's p orbital along the axis of Vzz holds 0.90 electrons, and the two across it 0.86 each on average. These counts move charge from anions to cations, so they compare only between sites with like neighbours, and to about 0.03 electron. In our tests an imbalance of under 0.2 electron followed the gradient poorly.", "At Fe and Zn, a coarser mesh of k-points may change the gradient by up to a quarter, or by 0.04 × 10²¹ V/m² where it is small."]}, "run_times": {"this_property": ["r²SCAN single point with electric field gradients, 2 runs (12 atoms, spin-polarised): 11 s (576 k-points) and 17 s (1,125 k-points) on 16 vCPUs (Intel Xeon).", "r²SCAN single point (12 atoms, 576 k-points, spin-polarised): 9 s on 16 vCPUs (AMD EPYC).", "Together these used 9.9 vCPU-minutes."]}}